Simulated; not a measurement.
{"title": "A matched pair for the selective deposition of Mo: MoCl₅, with AcOH as the inhibitor, on Mo(110) and on HfO₂", "precursor": "MoCl₅ [molybdenum pentachloride]", "inhibitor": "AcOH [acetic acid]", "co-reactant": "H₂ [hydrogen]", "series": ["Selective deposition: MoCl₅ [molybdenum pentachloride], after each inhibitor, on two surfaces. The first is bare Mo(110), and the second is amorphous HfO₂ with 6.7 OH per nm²", "Selective deposition: MoCl₅ [molybdenum pentachloride], after AcOH [acetic acid], on two surfaces. The first is bare Mo(110), and the second is each member in turn"], "method": "Plane-wave PAW DFT, on periodic slabs. Learned potentials quenched any glass and proposed the poses and paths, and r²SCAN+rVV10 refined the lowest, so it gives the structures, bond lengths and charges. The other functionals' energies are single points on those structures, with hybrids only where the slab has a gap. A lower pose or path may exist, and only a few sorts of first reaction were searched. On a layer those were up to three sorts at what is left of the surface, and one attack on the inhibitor.", "known_errors": "Such calculations failed our test of whether they predict a measured selectivity. A kinetic rule, which we fixed beforehand, turned their energies into a call of growth on one surface, on the other, or with no selectivity. It was right for 22 of 50 published cases (44%), where always saying “no selectivity” is right for 25. Of the 25 selective cases it got 6 and had 3 backwards, and it called 9 of the other 25 selective. Where all the functionals agreed it was right for 19 of 38. On 24 further cases it got 11, as does that same guess. This tests the slabs, the energies and that rule together, and says nothing of any one energy's accuracy. The simpler comparisons of rates that are given here weren't tested themselves, and neither they nor the methods' agreement should be read as a forecast of whether or where a film grows. Each surface is one small, ideal patch, which is taken to stay as it is. A rate is that of the most reactive site that was found, however scarce, so a face with few such sites can seem as reactive as one with many. Steps, grain boundaries, dirt, later reactions, the precursor's decomposition in the gas and the growth of nuclei are left out, so a ratio of first steps' rates isn't a film's selectivity. This method's transition states missed our check against measurements: r²SCAN+rVV10 put 18 of 19, mostly of small molecules on silicon and metals, lower against the gas than experiments do, and was off by 0.38 eV on average (76% of their mean size, or 3.7 decades in a rate at 250 °C), and rev-vdW-DF2 by 0.30 eV (59%). A second check judged r²SCAN+rVV10's mean errors by pass marks that we fixed beforehand. Its measurements are mostly of small molecules, and its desorptions mostly of weakly bound ones, near 200 K. The 55 free-energy barriers to desorption from metals were 22% off, mostly too high, which passes, but is no better than guessing one value for all (rev-vdW-DF2 was 30% off, mostly too low, and misses). Without Au and Ag r²SCAN+rVV10's error is 32%, which would miss. The 31 on bare oxides and graphite were 18% off, which passes (rev-vdW-DF2 was 29% off, and misses). The 20 prefactors of desorption were 1.5 decades off, mostly too high, which only just passes, but is no better than guessing one value for all. The 16 free-energy barriers to a first reaction on metals were 26% off, mostly too low, which misses (rev-vdW-DF2 was 26% off, mostly too low, and misses). The 14 free-energy barriers to a layer's decomposition on metals were 51% off, mostly too high, which misses, and is no better than guessing one value for all (rev-vdW-DF2 was 50% off, and misses). The worst was four times too high, in a perfect layer that left its fragments no free site, and 3 more layers gave no value. The 10 chances that a precursor reacts at a collision were 4.2 decades off, too high in 8, which misses, and is no better than guessing one value for all (rev-vdW-DF2 was 4.0 decades off, too high in 8, and misses). About half of those references are our estimates from the dose that saturates a face, whereas the calculation is for its best site. The 12 chances that H₂ or CH₄ reacts at a collision with a metal were 1.6 decades off, too high in 12, which passes (rev-vdW-DF2 was 1.0 decades off, too high in 10, and passes). The 43 full layers' densities were 27% off, which misses. On metals the outcome was right for 42 of 43 molecules that react on heating, and 18 of 27 that leave whole, which misses. Another 5 of its slowest cases hadn't ended. No rate was checked for a precursor of Mo, Ru or Hf, on a native oxide, or for any precursor on a layer.", "definitions": "Energies are electronic ones, in eV, with no zero-point term. A binding energy, a top and a reaction energy count from the surface and the molecule apart, and are negative where they lie lower. A reaction's top is its highest saddle, or what stands in for one, and its products may lie higher still. Its barrier is that top above the whole molecule's bound state, as it's given. No barrier was searched between that state and the gas or a path's start, so the desorption barrier is taken as the binding's size. A reaction's values are those of the site where its path was followed, and its product may lie lower at another. A table of the fastest reaction's rates takes each method's own fastest at each temperature. But on a layer each reaction's way in from the gas was followed too, and gives the top where it's the harder step. A layer's loss counts from the intact layer, with any co-reactant apart. It's that of one of the better-held molecules, so a weaker one may go sooner, and the last ones later. A method that has no value for it is given r²SCAN+rVV10's in the fates. Those and the uptakes are a freshly dosed layer's, before any co-reactant. A star marks what is bound to the surface, and ·H a molecule or ligand that has taken up a hydrogen.", "rates": {"about": "Rates are by transition-state theory, from each named method's energies on r²SCAN+rVV10's structures, with a value for each temperature. The spread is the range of the methods' logarithms. rev-vdW-DF2 and optB88-vdW are close kin, so their agreement shows little. Gases are ideal, with their translation, rigid rotation, symmetry number and spin. Calculated vibrations are r²SCAN+rVV10's harmonic ones, of the whole molecule and of the surface's light atoms that it engages. A small imaginary one counts as real, and any under 50 cm⁻¹ is raised to that. Vibrations from the clean face are r²SCAN+rVV10's harmonic ones for the same sort of state without the inhibitor, so they leave out any entropy that crowding takes. Estimated vibrations come from a rule of ours, which turns a gas's rigid motions into soft vibrations and is fitted to calculated ones, so their prefactors are only typical ones. On 919 calculated states, most of them outside that fit, it misses the free energy's thermal part by 12% on average (about 13-fold in a rate at 280 °C), and by far more with bulky ligands, so it's shifted to match a like calculated state where there is one. Every site is taken to cover 0.2 nm², to match the calculated one, to ignore its neighbours and to trap each molecule that strikes it while it's empty. Desorption follows from that by detailed balance. “At once” marks a constant over kT/h, about 10¹³ s⁻¹, where this theory fails and no spread is given. A reaction's rate is how fast an unreacted site is converted for good, if that were its only reaction. A product can fall back until its by-product leaves, or until a further step uses it up, which is assumed to take a second. Only the time that a site spends unreacted is counted, so a rate can exceed that step's. A reaction with no barrier, whose product lies below the bound molecule, is taken straight from the gas, with no wait as that molecule, so its rate is an upper limit. A layer's group that leaves as a molecule counts as lost only once it's in the gas. An H atom that splits off an arriving molecule on a metal is assumed not to return. The rate includes the wait for a molecule, so it can't exceed the collisions, and methods that all reach that limit may still differ on the barrier. Tunnelling, other conformers and a weakly bound molecule's free gliding are left out, so the spread isn't the whole error. These are single steps on an ideal face, and not rates of growth.", "celsius": [250, 400, 550], "pressures_Pa": {"precursor": 10, "inhibitor": 100, "co-reactant": 100}}, "surfaces": {"Mo(110)": {"is": "bare Mo(110)", "work_function_eV": {"r²SCAN+rVV10": 4.74}}, "HfO₂": {"is": "amorphous HfO₂ with 6.7 OH per nm²", "note": "This is one patch of 1.2 nm² of one glass, whose sites differ from each other and from other patches'.", "slab's_band_edges_from_the_vacuum_eV": {"r²SCAN+rVV10": {"highest_filled": -5.69, "lowest_empty": -1.4}, "HSE06-D3(BJ)": {"highest_filled": -6.39, "lowest_empty": -1.07}}}}, "precursor_on_the_clean_surfaces": {"Mo(110)": {"cell": "1.12 nm², 64 atoms before the gas, 3×3 k-points and 510 eV", "doubts": ["Some of these results are doubtful; see the notes after them."], "whole_molecule": {"held_by": "4 bonds between its Mo and the face's Mo and 8 bonds between its Cl and the face's Mo", "shortest_distances_Å": {"its Mo to the face's Mo": 2.58, "its Cl to the face's Mo": 2.41}, "its_most_stretched_bond": "Mo–Cl, by 16%", "bader_charge_of_the_bound_molecule_e": -1.8, "binding_energy_eV": {"r²SCAN+rVV10": -6.78, "rev-vdW-DF2": -6.31, "optB88-vdW": -6.23, "spread": "0.55 eV (8%)"}, "vibrations": "calculated", "desorption": {"log10_prefactor_per_second_at_400_C": 17.4, "log10_rate_constant_per_second": {"r²SCAN+rVV10": [-46.6, -32.3, -23.3], "rev-vdW-DF2": [-42.0, -28.8, -20.4], "optB88-vdW": [-41.3, -28.2, -19.9], "spread": [5.3, 4.1, 3.4]}}}, "fastest_reaction_by_r²SCAN+rVV10_at_400_C": {"equation": "MoCl₅ → MoCl₄* + Cl*", "doubts": ["Some of these results are doubtful; see the notes after them."], "sort": "scission of its Mo–Cl bond", "bader_charge_of_the_gas's_atoms_at_its_end_e": -2.19, "reaction_energy_eV": {"r²SCAN+rVV10": -7.56, "rev-vdW-DF2": -6.98, "optB88-vdW": -6.85, "spread": "0.71 eV (9%)"}, "vibrations": "calculated", "notes_on_the_results": {"doubts": ["No barrier was found on the path to its product, so its rate is an upper limit."]}}, "notes_on_the_results": {"doubts": ["The search for poses also met a reacted state (MoCl₅ → MoCl₃* + Cl* + Cl*) at about -7.7 eV in r²SCAN+rVV10, below the bound molecule and every product on the surface that is given. No path to it is given, so the molecule may be held more firmly than these values and rates suggest."]}}, "HfO₂": {"doubts": ["Some of these results are doubtful; see the notes after them."], "whole_molecule": {"held_by": "1 bond between its Mo and the face's O, 2 bonds between its Cl and the face's Hf and 2 hydrogen bonds between its Cl and the face's H", "shortest_distances_Å": {"its Mo to the face's O": 1.77, "its Cl to the face's Hf": 2.7, "its Cl to the face's H": 2.26}, "its_most_stretched_bond": "Mo–Cl, by 14%", "bader_charge_of_the_bound_molecule_e": -0.58, "binding_energy_eV": {"r²SCAN+rVV10": -2.93, "rev-vdW-DF2": -2.46, "optB88-vdW": -2.71, "HSE06-D3(BJ)": -3.1, "ωB97M-V": -3.12, "spread": "0.66 eV (23%)"}, "vibrations": "calculated", "desorption": {"log10_prefactor_per_second_at_400_C": 17.8, "log10_rate_constant_per_second": {"r²SCAN+rVV10": [-9.3, -3.2, 0.6], "rev-vdW-DF2": [-4.7, 0.4, 3.5], "optB88-vdW": [-7.1, -1.5, 2.0], "HSE06-D3(BJ)": [-10.8, -4.4, -0.4], "ωB97M-V": [-11.0, -4.6, -0.5], "spread": [6.3, 5.0, 4.0]}}}, "fastest_reaction_by_r²SCAN+rVV10_at_400_C": {"equation": "O–H* + MoCl₅ → O–MoCl₄* + HCl", "doubts": ["Some of these results are doubtful; see the notes after them."], "sort": "exchange of its Cl with the face's O–H", "lengths_at_its_top_Å": {"O–H, parting": 2.71, "H–Cl, forming": 1.29, "Mo–O, forming": 1.71}, "reaction_energy_with_the_by_product_in_the_gas_eV": {"r²SCAN+rVV10": -1.57, "rev-vdW-DF2": -1.34, "optB88-vdW": -1.49, "HSE06-D3(BJ)": -1.96, "ωB97M-V": -1.87, "spread": "0.62 eV (39%)"}, "the_same_with_the_product_settled_to_a_lower_form_which_the_rates_do_not_use_eV": {"r²SCAN+rVV10": -2.19, "rev-vdW-DF2": -1.84, "optB88-vdW": -2.0, "HSE06-D3(BJ)": -2.39, "ωB97M-V": -2.46, "spread": "0.62 eV (28%)"}, "desorption_barrier_of_the_by_product_eV": {"r²SCAN+rVV10": 0.6, "rev-vdW-DF2": 0.53, "optB88-vdW": 0.63, "HSE06-D3(BJ)": 0.62, "ωB97M-V": 0.54, "spread": "0.10 eV (17%)"}, "vibrations": "calculated and estimated", "notes_on_the_results": {"doubts": ["Its saddle is very loose, or another motion's."]}}, "other_reactions": [{"r²SCAN+rVV10": {"reaction_energy_eV": -3.57}}], "notes_on_the_results": {"doubts": ["The face has rearranged under the bound molecule, in that 1 of its Hf–O and 1 of its O–H bonds parted. The binding includes that, and no barrier to it was searched for.", "D3's coefficients for Mo switch near these structures, by a step of about 0.10 eV for each such atom, so HSE06-D3(BJ)'s values are less sure."]}}}, "inhibitor_on_the_clean_surfaces": {"Mo(110)": {"cell": "1.12 nm², 64 atoms before the gas, 3×3 k-points and 540 eV", "doubts": ["Some of these results are doubtful; see the notes after them."], "whole_molecule": {"held_by": "1 bond between its C and the face's Mo and 4 bonds between its O and the face's Mo", "shortest_distances_Å": {"its C to the face's Mo": 2.16, "its O to the face's Mo": 2.13}, "its_most_stretched_bond": "C–O, by 20%", "bader_charge_of_the_bound_molecule_e": -1.01, "binding_energy_eV": {"r²SCAN+rVV10": -1.94, "rev-vdW-DF2": -1.69, "optB88-vdW": -1.72, "spread": "0.25 eV (13%)"}, "vibrations": "calculated", "desorption": {"log10_prefactor_per_second_at_400_C": 18.4, "log10_rate_constant_per_second": {"r²SCAN+rVV10": [0.3, 4.4, 6.9], "rev-vdW-DF2": [2.8, 6.3, 8.5], "optB88-vdW": [2.5, 6.1, 8.3], "spread": [2.5, 1.9, 1.6]}}}, "fastest_reaction_by_r²SCAN+rVV10_at_400_C": {"equation": "AcOH → C₂H₃O* + O* + H*, in which further bonds part too", "sort": "scission of its O–H bond", "lengths_at_its_top_Å": {"O–H, parting": 1.26}, "bader_charge_of_the_gas's_atoms_at_its_end_e": -2.68, "reaction_energy_eV": {"r²SCAN+rVV10": -4.46, "rev-vdW-DF2": -4.04, "optB88-vdW": -4.04, "spread": "0.42 eV (9%)"}, "vibrations": "calculated", "notes_on_the_results": {"doubts": ["Bonds other than its own changed too, and the energies include that."]}}, "other_reactions": [{"equation": "AcOH → C₂H₃O₂* + H*, by C–H scission", "doubts": ["Some of these results are doubtful; see the notes after them."], "r²SCAN+rVV10": {"reaction_energy_eV": -2.2}, "notes_on_the_results": {"doubts": ["Its reaction energy is that of a lower form of the product, to which no way was calculated."]}}], "notes_on_the_results": {"doubts": ["The bound molecule has a bond far longer than in the gas (C–O, by 20%), so it's only loosely called whole."]}}, "HfO₂": {"whole_molecule": {"held_by": "1 bond between its O and the face's Hf and 1 hydrogen bond between its H and the face's O", "shortest_distances_Å": {"its O to the face's Hf": 2.34, "its H to the face's O": 1.51}, "its_most_stretched_bond": "O–H, by 7%", "bader_charge_of_the_bound_molecule_e": -0.03, "binding_energy_eV": {"r²SCAN+rVV10": -1.33, "rev-vdW-DF2": -1.14, "optB88-vdW": -1.29, "HSE06-D3(BJ)": -1.31, "ωB97M-V": -1.31, "spread": "0.19 eV (14%)"}, "vibrations": "calculated", "desorption": {"log10_prefactor_per_second_at_400_C": 17.3, "log10_rate_constant_per_second": {"r²SCAN+rVV10": [8.1, 9.7], "rev-vdW-DF2": [7.2, 9.5, 10.9], "optB88-vdW": [5.8, 8.4, 10.0], "HSE06-D3(BJ)": [5.6, 8.3, 9.9], "ωB97M-V": [5.6, 8.2, 9.8]}}}, "fastest_reaction_by_r²SCAN+rVV10_at_400_C": {"equation": "OH* + AcOH → OAc* + H₂O", "sort": "condensation of its O–H with the face's O–H group", "lengths_at_its_top_Å": {"O–H, parting": 1.2, "H–O, forming": 1.23, "Hf–O, forming": 2.49}, "reaction_energy_with_the_by_product_in_the_gas_eV": {"r²SCAN+rVV10": -0.66, "rev-vdW-DF2": -0.55, "optB88-vdW": -0.63, "HSE06-D3(BJ)": -0.63, "ωB97M-V": -0.67, "spread": "0.12 eV (18%)"}, "desorption_barrier_of_the_by_product_eV": {"r²SCAN+rVV10": 0.53, "rev-vdW-DF2": 0.41, "optB88-vdW": 0.46, "HSE06-D3(BJ)": 0.51, "ωB97M-V": 0.46, "spread": "0.12 eV (23%)"}, "vibrations": "calculated and estimated"}, "other_reactions": [{"equation": "AcOH → OAc* + H*, by O–H scission", "r²SCAN+rVV10": {"reaction_energy_eV": -1.57}, "notes_on_the_results": {"doubts": ["No barrier was found.", "At 400 °C its product mostly falls back."]}}]}}, "inhibitor_layers": {"Mo(110)": {"form": "a layer of C₂H₃O and O from AcOH, held by C–Mo and O–Mo bonds (AcOH → C₂H₃O* + O* + ½ H₂)", "doubts": ["Some of these results are doubtful; see the notes after them."], "molecules_in_the_cell": 6, "molecules_per_nm2": 3.9, "height_Å": 3.7, "bonds_to_the_face_of_its_largest_fragment": {"C–Mo": {"for_each_molecule": 2.8, "mean_Å": 2.27}, "O–Mo": {"for_each_molecule": 2.7, "mean_Å": 2.21}}, "share_of_the_face_hidden_from_above": 0.85, "widest_opening_from_above_Å": 1.7, "widest_opening_with_one_missing_Å": 2.7, "energy_of_adding_the_first_eV": {"r²SCAN+rVV10": -3.98, "rev-vdW-DF2": -3.7, "optB88-vdW": -3.73, "spread": "0.28 eV (7%)"}, "loss_by_heat": {"equation": "C₂H₃O* → CH₃* + CO*", "doubts": ["An acid's layer on a metal may also decompose by C–O or C–H scission, which wasn't searched, and so may go far sooner than this.", "Some of these results are doubtful; see the notes after them."], "vibrations": "calculated and estimated", "notes_on_the_results": {"doubts": ["By r²SCAN+rVV10 at 400 °C its product mostly falls back, so its rate of crossing is an upper limit on its decomposing by this path.", "In C₂H₃O* → CH₃* + CO* nothing was followed to the gas. Its products lie where the path ended, which may be far above their lowest places. So the molecule may decompose nearly as fast as it crosses that top."]}}, "loss_by_H₂": {"equation": "C₂H₃O* + H₂ → C₂H₄O + H*", "doubts": ["Some of these results are doubtful; see the notes after them."], "vibrations": "calculated", "notes_on_the_results": {"doubts": ["The layer is crowded, in that its weakest molecule gains 1.1 eV less than a lone one in r²SCAN+rVV10. Any one molecule's loss can relieve that, so a fast loss may only thin the layer."]}}, "notes_on_the_results": {"doubts": ["A lone molecule's first product reacted further as DFT relaxed it, and the layer is of what it became. In a crowded layer that might not happen."]}}, "HfO₂": {"height_Å": 2.2, "bonds_to_the_face": {"C–Hf": {"for_each_molecule": 0.2, "mean_Å": 2.74}, "O–Hf": {"for_each_molecule": 2.4, "mean_Å": 2.26}}, "share_of_the_face_hidden_from_above": 0.95, "widest_opening_with_one_missing_Å": 1.4, "energy_of_adding_the_first_eV": {"r²SCAN+rVV10": -0.66, "rev-vdW-DF2": -0.55, "optB88-vdW": -0.63, "HSE06-D3(BJ)": -0.63, "ωB97M-V": -0.67, "spread": "0.12 eV (18%)"}, "loss_by_H₂": {"equation": "C₂H₃O₂* + H₂ → AcOH + H*", "doubts": ["Its top is the highest structure on the lowest way through all that DFT's search calculated, and may be no true saddle.", "Where a top has no imaginary vibration, its softest one is taken as the reaction's.", "Some of these results are doubtful; see the notes after them."], "vibrations": "calculated", "notes_on_the_results": {"doubts": ["An approximate top stands in for its transition state, so its rate is rough.", "Its top has no imaginary vibration among the atoms that were moved, so it's very flat, or needs more of the face to move.", "The layer is crowded, in that its weakest molecule gains 0.8 eV less than a lone one in r²SCAN+rVV10. Any one molecule's loss can relieve that, so a fast loss may only thin the layer.", "Some states of C₂H₃O₂* + H₂ → AcOH + H* were found at another of the layer's molecules than its first path, so the atoms that are listed for those may be a bystander's."]}}, "notes_on_the_results": {"doubts": ["At 200 °C, with the inhibitor at 100 Pa and what it gives off at 0.1 Pa, this layer's free energy is about 0.3 eV a cell above that of a layer of 7 molecules, by r²SCAN+rVV10 and a lone molecule's thermal terms. So it would fill only with more of the inhibitor, or less of that gas."]}}}, "precursor_on_a_full_layer": {"Mo(110)": {"note": "These take the layer as given, though r²SCAN+rVV10 doesn't show it to stay at 250 or 400 or 550 °C.", "cell": "1.54 nm², with 130 atoms in the slab and its layer, 2×2 k-points and a cutoff of 540 eV", "not_searched": ["No further reaction was searched, since in the learned potential the precursor reacts freely with the face itself."], "whole_molecule": {"held_by": "bonding of its Cl to the face's Mo and bonding of its Mo to an inhibitor's O", "shortest_distances_Å": {"its Mo to an inhibitor's O": 2.19, "its Cl to the face's Mo": 2.52}, "height_of_its_Mo_above_the_undisturbed_layer's_highest_heavy_atom_Å": 0.3, "bader_charge_of_the_bound_molecule_e": -0.99, "binding_energy_eV": {"r²SCAN+rVV10": -2.48, "rev-vdW-DF2": -1.78, "optB88-vdW": -2.01, "spread": "0.70 eV (28%)"}, "vibrations": "estimated", "desorption": {"log10_prefactor_per_second_at_400_C": 18.1, "log10_rate_constant_per_second": {"r²SCAN+rVV10": [-4.6, 0.5, 3.7], "rev-vdW-DF2": [2.2, 5.8, 8.0], "optB88-vdW": [0.0, 4.1, 6.6], "spread": [6.8, 5.3, 4.3]}}}, "fastest_reaction_by_r²SCAN+rVV10_at_400_C": {"equation": "MoCl₅ → its products* (Mo–Cl parted)", "doubts": ["Some of these results are doubtful; see the notes after them."], "sort": "the reaction of a pose as DFT relaxed it", "reaction_energy_eV": {"r²SCAN+rVV10": -2.92, "rev-vdW-DF2": -2.15, "optB88-vdW": -2.39, "spread": "0.77 eV (26%)"}, "vibrations": "estimated", "notes_on_the_results": {"doubts": ["No barrier was found on the path to its product, so its rate is an upper limit.", "That nothing hinders its way from the gas is the learned potential's finding alone."]}}}, "HfO₂": {"not_searched": ["The layer leaves no site for exchange of its Cl with the face's O–H.", "The products of an attack at the O that anchors the inhibitor, with a ligand going to the face's Hf didn't keep their bonds as DFT relaxed them."], "whole_molecule": {"held_by": "bonding of its Mo to an inhibitor's O", "shortest_distances_Å": {"its Mo to an inhibitor's O": 2.09}, "height_of_its_Mo_above_the_undisturbed_layer's_highest_heavy_atom_Å": 1.4, "bader_charge_of_the_bound_molecule_e": -0.16, "binding_energy_eV": {"r²SCAN+rVV10": -1.37, "rev-vdW-DF2": -1.18, "optB88-vdW": -1.38, "HSE06-D3(BJ)": -1.41, "spread": "0.23 eV (17%)"}, "vibrations": "estimated", "desorption": {"log10_prefactor_per_second_at_400_C": 19.1, "log10_rate_constant_per_second": {"r²SCAN+rVV10": [6.5, 9.3, 11.1], "rev-vdW-DF2": [8.2, 10.7, 12.2], "optB88-vdW": [6.4, 9.2, 11.0], "HSE06-D3(BJ)": [6.1, 9.0, 10.8], "spread": [2.1, 1.7, 1.4]}}}}}, "precursor_on_a_layer_with_one_molecule_missing": {"Mo(110)": {"note": "These take the layer as given, though r²SCAN+rVV10 doesn't show it to stay at 250 or 400 or 550 °C.", "cell": "1.54 nm², with 123 atoms in the slab and its layer, 2×2 k-points and a cutoff of 540 eV", "not_searched": ["No further reaction was searched, since in the learned potential the precursor reacts freely with the face itself."], "whole_molecule": {"held_by": "bonding of its Mo to an inhibitor's O, bonding of its Cl to the face's Mo and bonding of its Mo to the face's Mo", "shortest_distances_Å": {"its Cl to the face's Mo": 2.54, "its Mo to an inhibitor's O": 2.09}, "height_of_its_Mo_above_the_undisturbed_layer's_highest_heavy_atom_Å": 0.0, "bader_charge_of_the_bound_molecule_e": -1.25, "binding_energy_eV": {"r²SCAN+rVV10": -4.06, "rev-vdW-DF2": -3.1, "optB88-vdW": -3.27, "spread": "0.96 eV (24%)"}, "vibrations": "estimated", "desorption": {"log10_prefactor_per_second_at_400_C": 18.1, "log10_rate_constant_per_second": {"r²SCAN+rVV10": [-19.8, -11.3, -6.0], "rev-vdW-DF2": [-10.5, -4.1, -0.1], "optB88-vdW": [-12.2, -1.1]}}}, "fastest_reaction_by_r²SCAN+rVV10_at_400_C": {"equation": "MoCl₅ → MoCl₄* + Cl*", "doubts": ["Some of these results are doubtful; see the notes after them."], "sort": "scission of its Mo–Cl bond", "reaction_energy_eV": {"r²SCAN+rVV10": -4.58, "rev-vdW-DF2": -4.15, "optB88-vdW": -4.13, "spread": "0.45 eV (10%)"}, "vibrations": "from the clean face and estimated", "notes_on_the_results": {"doubts": ["No barrier was found on the path to its product, so its rate is an upper limit.", "That nothing hinders its way from the gas is the learned potential's finding alone.", "The search moved inhibitors by up to 1.6 Å across the face, and the energies include that. No barrier to those moves was calculated, so the layer may block more than this shows."]}}, "other_reactions": [{"equation": "MoCl₅ → its products* (Mo–Cl parted)", "doubts": ["Some of these results are doubtful; see the notes after them."], "r²SCAN+rVV10": {"reaction_energy_eV": -3.68}, "notes_on_the_results": {"doubts": ["No barrier was found.", "At 400 °C its product mostly falls back.", "That nothing hinders its way from the gas is the learned potential's finding alone."]}}]}, "HfO₂": {"doubts": ["Some of these results are doubtful; see the notes after them."], "not_searched": ["The products of an attack at the O that anchors the inhibitor, with a ligand going to the face's Hf didn't keep their bonds as DFT relaxed them."], "whole_molecule": {"held_by": "bonding of its Mo to an inhibitor's O and hydrogen bonding of its Cl to the face's H", "shortest_distances_Å": {"its Cl to the face's H": 2.35, "its Mo to an inhibitor's O": 1.99}, "height_of_its_Mo_above_the_undisturbed_layer's_highest_heavy_atom_Å": 1.0, "bader_charge_of_the_bound_molecule_e": -0.25, "binding_energy_eV": {"r²SCAN+rVV10": -1.48, "rev-vdW-DF2": -1.21, "optB88-vdW": -1.48, "HSE06-D3(BJ)": -1.51, "spread": "0.30 eV (20%)"}, "vibrations": "estimated", "desorption": {"log10_prefactor_per_second_at_400_C": 19.1, "log10_rate_constant_per_second": {"r²SCAN+rVV10": [5.3, 8.4, 10.3], "rev-vdW-DF2": [8.0, 10.5, 12.1], "optB88-vdW": [8.4, 10.4], "HSE06-D3(BJ)": [5.1, 8.2, 10.2]}}}, "fastest_reaction_by_r²SCAN+rVV10_at_400_C": {"doubts": ["Its top is a structure with a sum of its reacting bonds' lengths held where, in DFT's own scan along that, the force on its spring changed sign.", "Some of these results are doubtful; see the notes after them."], "sort": "exchange of its Cl with the face's O–H", "lengths_at_its_top_Å": {"O–H, parting": 1.19, "H–Cl, forming": 1.53, "Mo–O, forming": 1.88}, "reaction_energy_with_the_by_product_in_the_gas_eV": {"r²SCAN+rVV10": -1.05, "rev-vdW-DF2": -0.91, "optB88-vdW": -1.09, "HSE06-D3(BJ)": -1.38, "spread": "0.47 eV (45%)"}, "desorption_barrier_of_the_by_product_eV": {"r²SCAN+rVV10": 0.46, "rev-vdW-DF2": 0.42, "optB88-vdW": 0.48, "HSE06-D3(BJ)": 0.45, "spread": "0.06 eV (13%)"}, "vibrations": "estimated", "notes_on_the_results": {"doubts": ["A constrained structure stands in for its transition state, so its rate is rough.", "The search drew one of the face's own O atoms 2.1 Å up, and the energies include that. No barrier to that was calculated.", "The search drew one of the face's own O atoms 3.3 Å up in the products, and the energies include that. No barrier to that was calculated.", "Other bonds changed too, or an inhibitor was pushed up, and the energies include that."]}}, "other_reactions": [{"equation": "MoCl₅ → MoCl₄* + Cl*", "doubts": ["Its way in between the inhibitors wasn't followed all the way from the gas, and may have a higher point.", "Some of these results are doubtful; see the notes after them."], "r²SCAN+rVV10": {"reaction_energy_eV": 0.37}, "notes_on_the_results": {"doubts": ["Its saddle wasn't followed down to the reactants and the products.", "Other bonds changed too, or an inhibitor was pushed up, and the energies include that."]}}], "notes_on_the_results": {"doubts": ["Other bonds changed too, or an inhibitor was pushed up, and the energies include that."]}}}, "run_times": {"about": "Measured hours of all the calculations that this pair draws on, most of which other records share. A card is a GPU.", "programs": ["dft", "dft", "PET-MAD-S 1.6.0", "simple-dftd3 1.7"], "r²SCAN+rVV10": {"core_hours": 1412.7}, "rev-vdW-DF2": {"core_hours": 146.12}, "optB88-vdW": {"core_hours": 137.0}, "HSE06-D3(BJ)": {"core_hours": 149.15, "card_hours": 0.23}, "ωB97M-V": {"core_hours": 40.19, "card_hours": 0.43}, "searches, and other runs": {"core_hours": 460.63, "card_hours": 0.27}}}